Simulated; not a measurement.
{"material": "amorphous Ga₅₀In₃₁W₁₉ oxide", "nominal_atomic_percent": {"Ga": 17.95, "In": 11.13, "O": 64.09, "W": 6.82}, "how_its_cells_were_made": "The learned potential PET-MAD-S 1.6 cooled 6 melts of about 102 atoms (starting temperature 3000 to 3500 K) at 67 to 77 K/ps, with its pressure corrected to DFT's, to 45% of their starting temperature, and then to 300 K in a few ps. VASP, in r²SCAN+rVV10 without spin, then relaxed each glass's atoms and volume at 0 K. Springs kept the hot anions from pairing. So fast a quench leaves more disorder than a real glass has, and the composition may really crystallise or unmix.", "cell": "Number 2 of 5. One cell's values scatter about the glass's.", "atoms_in_the_cell": {"Ga": 19, "In": 11, "O": 66, "W": 7}, "structure": {"method": "A learned potential's quench, last relaxed in r²SCAN+rVV10 by our DFT code.", "cubic_cell_side_angstrom": 11.047, "positions_angstrom": {"Ga": [[1.57, 1.98, 8.98], [10.22, 8.55, 4.89], [4.11, 9.55, 2.74], [4.99, 6.28, 3.39], [3.03, 9.88, 8.17], [9.2, 10.68, 1.15], [1.55, 10.97, 4.18], [2.5, 2.56, 6.07], [8.0, 11.03, 6.67], [6.65, 8.76, 1.36], [11.0, 3.74, 4.28], [4.54, 0.09, 5.44], [5.86, 9.75, 7.84], [9.2, 1.24, 3.99], [1.18, 4.86, 7.24], [8.75, 6.86, 3.37], [0.44, 7.78, 7.91], [6.59, 0.68, 3.08], [4.68, 10.24, 0.03]], "In": [[9.19, 8.0, 10.96], [0.7, 1.79, 1.38], [5.97, 5.74, 6.4], [0.06, 11.0, 6.92], [3.29, 4.01, 10.67], [7.42, 4.05, 4.04], [4.75, 1.48, 8.32], [8.44, 7.97, 7.86], [6.56, 8.49, 4.73], [9.18, 1.22, 9.37], [1.29, 9.13, 1.48]], "O": [[0.93, 6.93, 1.5], [9.38, 0.57, 5.68], [10.14, 7.9, 6.59], [10.65, 2.18, 3.41], [3.23, 9.68, 1.08], [1.93, 2.36, 10.72], [1.49, 1.06, 5.63], [8.56, 8.63, 4.11], [6.1, 10.61, 4.57], [3.39, 3.55, 4.75], [0.58, 4.95, 2.92], [5.94, 5.88, 1.63], [4.98, 7.02, 5.17], [5.09, 6.0, 8.22], [2.19, 8.34, 3.25], [1.04, 3.82, 5.7], [5.39, 8.44, 0.02], [6.43, 0.47, 7.45], [7.15, 3.98, 0.04], [11.0, 1.51, 8.36], [10.41, 9.26, 0.99], [4.79, 1.65, 3.36], [1.04, 11.04, 2.41], [10.61, 7.13, 3.73], [8.48, 0.05, 2.76], [4.3, 9.78, 6.76], [6.96, 3.97, 6.15], [10.05, 7.83, 9.15], [5.41, 4.45, 3.6], [5.7, 10.36, 1.89], [3.57, 8.19, 9.07], [7.95, 5.89, 7.51], [9.14, 10.57, 8.1], [7.32, 6.65, 10.44], [4.17, 5.96, 10.65], [4.91, 3.09, 9.61], [2.73, 0.66, 8.45], [1.66, 6.41, 5.21], [9.66, 5.9, 0.23], [3.19, 5.79, 2.95], [4.72, 1.04, 0.22], [6.43, 8.2, 8.65], [7.9, 9.7, 0.23], [4.62, 3.51, 1.21], [10.37, 4.72, 7.58], [2.35, 2.76, 2.42], [3.37, 10.53, 4.11], [8.49, 2.88, 8.1], [6.82, 1.94, 1.66], [8.01, 7.48, 1.72], [2.26, 3.37, 7.87], [4.18, 1.66, 6.32], [1.25, 9.46, 7.9], [7.32, 9.23, 6.55], [8.5, 5.07, 2.41], [4.77, 10.48, 9.24], [5.36, 8.11, 2.89], [10.67, 3.55, 1.02], [1.56, 6.4, 8.02], [7.15, 1.46, 10.05], [1.41, 5.05, 10.74], [7.38, 6.26, 4.49], [7.52, 2.0, 4.16], [9.35, 4.05, 5.21], [10.05, 0.96, 0.22], [0.38, 9.86, 5.07]], "W": [[7.45, 5.55, 0.84], [8.73, 4.28, 7.03], [4.93, 7.18, 9.59], [3.98, 3.18, 3.08], [1.61, 6.6, 3.5], [6.01, 2.29, 0.11], [0.16, 5.24, 0.93]]}}, "density": {"method": "The volume that VASP's r²SCAN+rVV10 gave after the learned potential's quench.", "known_error": "It was 4% from the measured density (root mean square) in 45 oxide glasses and dense films.", "g_per_cm3": 6.07}, "thermal_conductivity": {"method": "Calculated by the harmonic theory of Allen and Feldman, in r²SCAN+rVV10 without spin, by our plane-wave PAW DFT code. That relaxed the cell's atoms again at its volume, to 0.003 eV/Å, and found its force constants by perturbation theory, at 500 eV and Γ. They were interpolated to 4×4×4 wavevectors, with the long-ranged forces of the Born charges. A mode's diffusivity sums its couplings to the others by the heat flux, and we gave that sum's delta function a Gaussian's standard deviation of 1 meV, which is four spacings of the lower half of the modes. The modes have Bose–Einstein statistics, and the structure is frozen at every temperature. Anharmonicity, the long free paths of sound waves, any electrons' heat and a film's interfaces are left out.", "known_error": "It usually reads low, and it failed its check on films. For about 55 bulk oxide glasses at room temperature, it gave a median 0.8 of the measured value, and 0.65 to 1.1 for eight in ten. About a quarter of those were measured as diffusivities, which we multiplied by our own heat capacities. For 19 oxide and nitride films the median was 0.8 too, but that range was 0.5 to 1.6, and it predicted the changes between one laboratory's films no better than assuming none. In–Zn and In–Ga–Zn oxides read 0.45 to 0.75, and no oxide of Hf or Zr could be checked. Other temperatures are nearly unchecked, and the cold values can be much lower still, as Si₃N₄'s was at 100 K.", "cautions": ["Some of these results are doubtful; see the notes after them."], "at_300_k_w_per_m_k": 0.689, "along_x_y_and_z_at_300_k_w_per_m_k": [0.754, 0.684, 0.628], "by_temperature_w_per_m_k": {"100 K": 0.391, "150 K": 0.511, "200 K": 0.591, "250 K": 0.648, "300 K": 0.689, "400 K": 0.74, "500 K": 0.77, "600 K": 0.788}, "notes_on_the_results": {"cautions": ["In this cell, some interpolated modes away from Γ are imaginary, and are left out."]}}, "dielectric_response": {"method": "Perturbation theory in r²SCAN+rVV10 by our DFT code, on a shifted 2×2×2 mesh, with the ions' part from the harmonic modes at Γ. One soft mode can dominate that part in a cell.", "known_error": "These weren't themselves checked against measurements. In 356 oxide cells both constants were a median 2% above those of a method in VASP, whose static constant erred by about 25% against measured oxides. That one was 1.6 to 1.8 times too high for five of nine films with much La or Zr, and only 0.4 to 0.6 of the four highest measured constants, those of Nb₂O₅, SrTa₂O₆, LaLuO₃ and a bismuth borate.", "electronic_dielectric_constant": 3.87, "static_dielectric_constant": 14.2, "mean_born_charges_e": {"Ga": 3.05, "In": 3.4, "O": -2.04, "W": 5.61}}, "notes_on_the_results": {"remarks": ["One melt gave no relaxation. The relaxation stalled."]}, "run_times": ["r²SCAN+rVV10 relaxation, perturbation theory with a field and Allen–Feldman sums in our DFT code (103 atoms): 649 s on 16 vCPUs (AMD EPYC)."]}